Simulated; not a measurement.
{"fragment": "SiH2I2", "formula": "SiH2I2", "face": "C54-TiSi₂(131)", "about": "Part of a network of reactions for the thermal atomic layer deposition of TiSi2 on itself. The slab was cut from the crystal at rev-vdW-DF2's lattice (a = 4.805, b = 8.267, c = 8.541 Å), and is 7.5 Å thick, with its lowest 50% of atoms held and Si and Ti outermost. In rev-vdW-DF2 its surface energy is 10% above that of the lowest face that was tried, (111), at chemical potentials midway between those of the film's equilibria with its two neighbouring solids. In rev-vdW-DF2's tests of this slab with Cl, CO and an adatom, a finer k-mesh than the energies' moved an energy of adsorption by up to 0.01 eV (0.8%), a wider cell (where the site was the same) by 0.008 eV (0.5%), and more held layers by 0.01 eV (0.7%), where the percentages are of those energies' mean size. By rev-vdW-DF2's static energies this ending would take up more Si even at the film's Si-poor limit, so a lone fragment here binds to a face that would probably be partly covered. The film is taken to be this form of the crystal, though it may grow in another, or be amorphous.", "method": "Plane-wave PAW DFT. rev-vdW-DF2 made the structures and vibrations, from starts that learned potentials proposed, and r²SCAN+rVV10, optB88-vdW and RPBE are single points on those structures. optB88-vdW is close kin to rev-vdW-DF2, so their agreement shows little, and RPBE has no dispersion, so it binds large fragments too weakly. A star marks what is adsorbed. Each fragment is alone in its cell on a clean face, where a film that grows is crowded and rough. Energies are electronic, with no zero-point energy unless they say so. The slab is Ti24Si48, with its lowest 36 atoms held, in a cell of 1.11 nm² by 25 Å, with a dipole correction. Its k-mesh is 2×2 shifted for structures and 3×3 shifted for energies, which are extrapolated from a Gaussian smearing of 0.2 eV. Each energy had a search for lower electronic states. rev-vdW-DF2's also tested for a magnet, and the other methods have spin only where it found one. Free molecules and solids were relaxed in rev-vdW-DF2 too, in cells and meshes of their own, and each method has one cutoff for them and the slab. Atoms count as bonded within 1.22 times the sum of their covalent radii plus 0.1 Å, and hollows of different stacking aren't told apart. Wavenumbers are with the slab held still, so by the reduced mass the stretch of a bond to one of its atoms is too low, by up to about half where that atom is much the lighter.", "search": "The learned potential PET-MAD relaxed 112 starts, which were made by bringing the free molecule down onto the face, and as that could put its centre on the slab, 48 more that were docked. It then tried 64 changes to the lowest. Another learned potential relaxed 144 more starts. DFT relaxed 2 of the proposed structures.", "known_errors": ["Against 9 binding energies of H, O and small molecules on Ru, Rh and Ir, derived from measurements, the mean absolute error was 0.33 eV (29% of the mean size) in rev-vdW-DF2, 0.49 (43%) in r²SCAN+rVV10, 0.33 (29%) in optB88-vdW and 0.29 (25%) in RPBE. In rev-vdW-DF2, all of them were too strong. RPBE's error is mostly that of NH₃ and two alkanes, which it binds too weakly or not at all. In rev-vdW-DF2, 7 differences between them of over 0.2 eV (0.61 on average) were 25% off, and 100% had the right sign. So rev-vdW-DF2 missed our pass mark (0.2 eV and 25%, with differences under 50% off and 85% right in sign). Trends between faces are barely tested. No measured case had a halogen, a precursor or a large ligand, or was on Mo or a compound.", "A random 75 early fragments were searched again, about three times as hard and from another seed. In rev-vdW-DF2 that found a state over 0.1 eV lower (3% of a mean formation energy) in 6 of them, by at most 0.8 eV. The larger ones among them had had about 50 to 65 starts on PET-MAD, where later ones have 112."], "first_starts_that_became_something_else_on_PET-MAD": {"SiH2I* + I*": 16, "SiHI* + H* + I*": 13, "SiH2* + 2 I*": 8, "SiH* + H* + 2 I*": 5, "others": 2}, "adsorption_energy_eV": {"reaction": "SiH2I2(g) → SiH2I2*", "rev-vdW-DF2": -2.29, "r²SCAN+rVV10": -2.24, "optB88-vdW": -2.28, "RPBE": -0.97, "range": "1.32 eV, 68% of their mean size (0.05 eV without RPBE)", "signs": "agree"}, "formation_energy_eV": {"reaction": "2 HI(g) + SiH4(g) → SiH2I2* + 2 H2(g)", "rev-vdW-DF2": -3.62, "r²SCAN+rVV10": -3.64, "optB88-vdW": -3.65, "RPBE": -2.2, "range": "1.45 eV, 44% of their mean size (0.03 eV without RPBE)", "signs": "agree"}, "desorption": {"about": "Whole, by detailed balance with an ideal gas, assuming that every collision sticks with no barrier, on 15 sites a nm². It may react sooner. The adsorbate's atoms vibrate harmonically on a rigid slab, with imaginary modes and those under 50 cm⁻¹ raised to that, which understates the entropy of what is loosely bound.", "°C": [200, 300, 400], "rev-vdW-DF2_zero_point_change_on_adsorbing_eV": -0.03, "free_energy_of_adsorption_at_10_Pa_eV": {"rev-vdW-DF2": [-0.99, -0.72, -0.46], "r²SCAN+rVV10": [-0.94, -0.68, -0.41], "optB88-vdW": [-0.98, -0.72, -0.46], "RPBE": [0.33, 0.59, 0.85]}, "log10_rate_constant_per_s": {"rev-vdW-DF2": [-6.8, -2.7, 0.1], "r²SCAN+rVV10": [-6.3, -2.3, 0.5], "optB88-vdW": [-6.8, -2.7, 0.2], "RPBE": [7.2, 8.8, 10.0], "range": [14.0, 11.5, 9.9], "range_without_RPBE": [0.5, 0.4, 0.4]}}, "in_rev-vdW-DF2": {"bonded": "I to 2 Ti; Si to 1 Si and 1 Ti; H to 1 Ti; I to 1 Ti", "bonds_to_the_slab_Å": {"I1–Ti(s)": [2.96, 2.98], "Si2–Si(s)": [2.43], "Si2–Ti(s)": [2.7], "H4–Ti(s)": [2.01], "I5–Ti(s)": [2.8]}, "own_bonds_Å": {"I1–Si2": 3.01, "Si2–H3": 1.49, "Si2–H4": 1.59, "Si2–I5": 2.68}, "bader_charge_e": -0.89, "bader_charges_e": {"I1": -0.46, "Si2": 1.3, "H3": -0.62, "H4": -0.64, "I5": -0.47}, "work_function_eV": {"clean": 4.38, "with_it": 4.51}, "d_band_centre_of_the_bonded_atoms_when_clean_eV": 1.04, "largest_move_of_a_slab_atom_Å": 0.35, "wavenumbers_cm-1": "36 42 57 84 92 100 135 166 249 433 653 716 1048 1555 2116", "structure_Å": "I1 0.00 0.00 2.19; Si2 1.77 2.43 2.17; H3 1.66 2.15 3.63; H4 0.40 3.14 1.80; I5 3.17 4.67 2.66; Ti(s) 1.05 -0.80 -0.47; Ti(s) 0.08 2.12 0.09; Si(s) 2.68 1.15 0.30; Ti(s) 3.73 5.37 0.01"}, "doubts": ["Some of these results are doubtful; see the notes after them."], "notes_on_the_results": {"doubts": ["In DFT 1 of its 2 starts didn't stay whole, and the lowest of those became SiH2I* + I*, so this minimum may be a high and short-lived one, whose energy is no guide to how strongly the face binds it."]}, "run_times": ["a search for a fragment's poses with the learned potential PET-MAD (77 atoms): 665 s on 16 vCPUs (AMD EPYC).", "relaxations with a learned potential, and not DFT (77 atoms): 20 s on one shared H100.", "rev-vdW-DF2 relaxation of a slab, 3 runs (72 to 77 atoms): 31 to 248 s each on 16 vCPUs (AMD EPYC, Intel Xeon).", "rev-vdW-DF2 single point on a slab, with a search for lower electronic states, 3 runs (72 to 77 atoms): 14 to 344 s each on 16 vCPUs (AMD EPYC).", "r²SCAN+rVV10 single point on a slab, with a search for lower electronic states, 2 runs (72 to 77 atoms): 104 to 344 s each on 16 vCPUs (AMD EPYC, Intel Xeon).", "optB88-vdW single point on a slab, with a search for lower electronic states, 2 runs (72 to 77 atoms): 31 to 57 s each on 16 vCPUs (AMD EPYC).", "RPBE single point on a slab, with a search for lower electronic states, 2 runs (72 to 77 atoms): 40 to 74 s each on 16 vCPUs (Intel Xeon).", "rev-vdW-DF2 force constants of an adsorbate by finite differences in the DFT code (77 atoms): 358 s on 16 vCPUs (Intel Xeon)."]}